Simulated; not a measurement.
{"formula": "CdZnSe2", "space_group": "P3m1", "property": "point defect", "of": {"defect": "Li on Cd's site"}, "method": {"name": "r²SCAN+rVV10 supercell at one k-point, searched from several starting structures in PBEsol, corrected for its size, and set against HSE06's band edges", "program": "VASP 6.6.1, with our DFT code for the band edges and the permittivity, and pydefect 0.10.1 for the correction", "known_error": "Twenty-four acceptors' levels were 0.26 eV from measured ones on average, and mostly too deep; formation energies were 0.5 eV off for Schottky and Frenkel pairs, nearly all in halides, and a like calculation of neutral oxygen vacancies was 0.8 eV off."}, "notes": ["Charges from +1 to −1 were calculated, in a supercell of 48 atoms whose images lie 10.7 Å apart. There, at one mean-value k-point, away from Γ, VASP relaxed nine defect structures with PBEsol, and then, with r²SCAN+rVV10, the best at each charge that the defect held. A relaxation stops, often at its first step in the second functional, once it is predicted to gain under 4 meV more in the first or 8 meV in the second, and that gain is counted. One that runs out of steps may have up to 50 meV left. The size correction (after Kumagai and Oba) uses a static permittivity of 9.5 to 9.7 by axis.", "Only the nearest neighbours are listed, so longer bonds may be left out.", "The remaining notes are on the crystal's structure and ground state.", "The gap in r²SCAN+rVV10 is typically 20 to 30% too narrow, by our tests."], "structure": {"cell": {"a": 4.13, "c": 6.857}, "sites": [["Cd", "1a", 0, 0, 0], ["Zn", "1b", "1/3", "2/3", 0.492], ["Se", "1a", 0, 0, 0.3836], ["Se", "1b", "1/3", "2/3", 0.8476]], "relaxed_in": "r²SCAN+rVV10", "starting_structure": "a calculated one from the Open Quantum Materials Database"}, "values": {"host_band_gap_eV": 1.76, "stable_charges": [0, -1], "transition_levels": [{"charges": "0/-1", "above_valence_band_eV": 0.11, "below_conduction_band_eV": 1.65, "kind": "shallow acceptor"}], "formation_energy_with_fermi_level_at_valence_band_top_eV": {"+1": 1.11, "0": 0.83, "-1": 0.94}, "formation_energy_with_fermi_level_in_mid_gap_eV": 0.06, "growth_for_these_energies": {"favours_the_defect": "most", "chemical_potentials_from_elements_at_0_K_eV": {"Li": -2.13, "Cd": -1.45}, "in_equilibrium_with": ["the phases into which the crystal would decompose, in its place", "elemental Se", "solid CdSe from the Materials Project", "solid Li₂Se from the Materials Project"]}}, "ground_state": {"method": "r²SCAN+rVV10", "program": "our DFT code", "energy_above_hull_meV_per_atom": 29, "magnetic_order": "none"}, "notes_on_the_results": {"notes": ["Aligned by the mean electrostatic potential, HSE06's valence-band top lies 0.29 eV below r²SCAN+rVV10's, and its conduction-band bottom 0.26 eV above r²SCAN+rVV10's, whose gap is 1.21 eV with the supercell's settings. Unless it is said below, a deep level stays put while those edges move, so its depth changes by that edge's shift.", "The level (0/−1) is shallow: no deeper state of its hole was found by a search that began in PBEsol, and a hydrogen-like model with a calculated band mass of 0.74 free-electron masses binds it by roughly 0.11 eV. No positive state was found to be stable in the gap (though the crossing (+1/−1) lies only 0.09 eV inside the valence band).", "At a charge of −1, it has 4 Se at 2.46 to 2.53 Å, where Cd had 4 Se at 2.60 to 2.63 Å.", "At a charge of +1 it or the atoms near it can rearrange, but the best such structure that was found misses being stable by 0.29 eV where it comes nearest: it has 4 Se at 2.38 to 2.54 Å, where Cd had 4 Se at 2.60 to 2.63 Å, and lies 0.6 Å off the site, and 2 Se atoms have moved 0.8 to 0.9 Å towards the defect's site, and two Se have formed a bond of 2.45 Å.", "These energies put the crystal 29 meV per atom above its competing phases of other formulas, which is within the functional's error, so it is taken as level with them, which narrows the chemical potentials' range or fixes them.", "With the Fermi level less than 0.82 eV below the conduction-band bottom its energy is below zero, so it would form until it had pushed the Fermi level back.", "The remaining notes are on the crystal's structure and ground state.", "Another structure of this formula, one built by analogy in space group I-42d, lies 25 meV per atom below the crystal."]}, "run_times": {"this_property": ["Our DFT code, r²SCAN single point, 2 runs (4 atoms): 5 s (144 k-points) and 8 s (450 k-points) on 4 vCPUs (AMD EPYC).", "Our DFT code, r²SCAN single point with band energies, 2 runs (4 atoms, 144 k-points): 7 s (bands at 4 k-points) and 10 s (bands at 82 k-points) on 4 vCPUs (AMD EPYC).", "Our DFT code, HSE06 single point (4 atoms, 196 k-points): 22 s on 16 vCPUs (Intel Xeon).", "Our DFT code, r²SCAN single point with band energies (4 atoms, 240 k-points, bands at 4 k-points): 9 s on 4 vCPUs (Intel Xeon).", "Our DFT code, r²SCAN DFPT Γ-point phonons, permittivity and Born charges with their ground state (4 atoms, 288 k-points, 648-point k-mesh for the density and further k-points of its own for the field's response): 41 s on 16 vCPUs (Intel Xeon).", "pydefect, finite-size charge corrections, 8 runs: 2 to 3 s each on 4 vCPUs (Intel Xeon), summing to 17 s.", "Its runs, timed or not, include those on the perfect crystal, and any on an element, but not those behind its hull of competing phases."]}}